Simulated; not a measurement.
{"formula": "Zr3Cu4Si4", "space_group": "Immm", "property": "surface energy and work function", "of": {"face": "(1 2 1)", "termination": "Cu, with Si at 0.17 Å beneath it as cut"}, "method": {"name": "r²SCAN on a slab", "program": "dft", "known_error": "In our r²SCAN tests, work functions were 0.2 eV too low on average and up to 0.7 (37 faces of 16 crystals), and five elements' mean surface energies within 21% of measurement; compounds' are untested."}, "notes": ["The surface stress is rough: in our test on one face of a metal, it went from 0.8 to 1.9 N/m with the mesh and the thickness.", "The cut breaks 14.9 Zr–Cu (2.84 to 3.20 Å), 11.9 Zr–Si (2.78 to 2.86 Å), 8.9 Cu–Si (2.39 to 2.47 Å), 5.9 Zr–Zr (3.58 Å), 3.0 Cu–Cu (2.44 Å) and 1.5 Si–Si (2.43 Å) bonds per nm², for the two new faces together.", "The slab is bare and stoichiometric. A learned potential (PET-OMat) chose its cut and starting positions, from which r²SCAN relaxed it. A reconstruction may have been missed, and no other thickness was tried."], "structure": {"cell": {"a": 3.929, "b": 6.366, "c": 13.064}, "sites": [["Zr", "2a", 0, 0, 0], ["Zr", "4j", 0.5, 0, 0.3747], ["Cu", "8l", 0, 0.3082, 0.3305], ["Si", "4h", 0, 0.1907, 0.5], ["Si", "4i", 0, 0, 0.2155]], "relaxed_in": "r²SCAN", "starting_structure": "a calculated one from the Materials Project", "slab": {"atoms": 55, "thickness_A": 12.2, "surface_cell": {"a": 7.53, "b": 9.36, "gamma": 107.3}}}, "values": {"surface_energy_J_per_m2": 1.55, "work_function_eV": 4.3, "tensile_surface_stress_averaged_over_directions_N_per_m": 2.0, "outer_atoms_move_out_from_slab_middle_A": {"Cu": -0.15}}, "ground_state": {"method": "r²SCAN", "program": "dft", "energy_above_hull_meV_per_atom": 0, "magnetic_order": "none"}, "run_times": {"this_property": ["The learned potential PET-OMat, first guess at the structure, which DFT may not use (11 atoms): 10 s on 4 vCPUs (Intel Xeon).", "The learned potential PET-OMat, screening and relaxations of candidate slabs, 3 runs (at most 112 atoms): from 32 s (1 face) to 5.2 min (13 faces) on 16 vCPUs (AMD EPYC), summing to 6.7 min.", "r²SCAN relaxation in a fixed cell, 4 runs (cell with vacuum): from 35 s (22 atoms, 60 k-points, 5 steps) to 2.0 min (66 atoms, 18 k-points, 5 steps) on 16 vCPUs (AMD EPYC), summing to 5.1 min.", "r²SCAN single point, 8 runs: from 30 s (22 atoms, 126 k-points, cell with vacuum) to 2.0 min (55 atoms, 48 k-points, cell with vacuum) on 16 vCPUs (AMD EPYC), summing to 8.9 min.", "Together these used 5.5 vCPU-hours.", "These runs were for 4 cuts of its faces together."]}}